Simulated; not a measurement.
{"formula": "Pt2CuGe4", "space_group": "R-3m", "property": "relaxed structure and formation energy", "method": {"name": "r²SCAN", "program": "dft", "known_error": "On alloys and other crystals with few anions or none in our tests, it missed measured formation enthalpies by 0.05 eV per atom and volumes by 1.5% on average. Its competing phases and elements may have used any of our builds. Put on one zero, their energies agreed within 0.13 meV per atom in nine of ten, but about one magnetic run in fifty ended in another state."}, "notes": ["A learned potential took the relaxation's first steps, and DFT finished it. No distortion of lower symmetry was looked for, except any that an order of spins or orbitals brings, so the crystal may be unstable against one.", "The values with spin–orbit coupling rest on a further run, with no atom moved. All the others leave it out.", "The hull is built from a list of measured and predicted phases of these elements, in the same method. Most of those were relaxed by a learned potential and then loosely by DFT, which in a few left the potential's cell as it was.", "In our tests the cohesive energies of 22 transition metals missed by 0.4 eV per atom on average, and a compound carries its elements' errors in proportion.", "The states at the Fermi level are averaged over about 0.1 eV.", "A label such as Ge1 counts that element's sites, in the structure's order.", "The formation energy is relative to fcc Pt, fcc Cu and diamond Ge.", "Our list of phases has no other structure of this formula, so none was compared."], "values": {"formation_energy_eV_per_atom": -0.21, "energy_above_hull_meV_per_atom": 82, "cohesive_energy_eV_per_atom": 4.61, "band_gap_eV": 0.0, "states_at_fermi_level_per_eV_per_atom": 0.36, "unenhanced_sommerfeld_coefficient_mJ_per_K2_per_mol_of_atoms": 0.85, "density_g_per_cm3": 10.25, "volume_Å3_per_atom": 17.22, "magnetic_order": "none", "formation_energy_with_spin_orbit_eV_per_atom": -0.201, "band_gap_with_spin_orbit_eV": 0.0, "states_at_fermi_level_with_spin_orbit_per_eV_per_atom": 0.35, "dimensions_of_bonding": 3, "is_polar": false, "nearest_neighbours_Å": {"Pt–Ge": 2.5, "Pt–Cu": 2.54, "Cu–Ge": 2.63}, "neighbours": {"Pt": "7 Ge (3 at 2.50, 1 at 2.61 and 3 at 2.66 Å) and 1 Cu at 2.54 Å", "Cu": "2 Pt at 2.54 Å and 6 Ge at 2.63 Å", "Ge1": "4 Pt (3 at 2.50 and 1 at 2.61 Å) and 3 Ge at 2.86 Å", "Ge2": "3 Cu at 2.63 Å and 3 Pt at 2.66 Å"}, "lowest_mixture_of_other_formulas": [{"formula": "Pt2Ge3", "space_group": "Pnma", "share_of_atoms": 0.714, "formation_energy_eV_per_atom": -0.408, "structure_is_from": "the Materials Project"}, {"formula": "Cu", "share_of_atoms": 0.143}, {"formula": "Ge", "share_of_atoms": 0.143}], "energy_above_that_mixture_meV_per_atom": 82}, "structure": {"cell": {"a": 4.017, "c": 25.875}, "sites": [["Pt", "6c", 0, 0, 0.0981], ["Cu", "3a", 0, 0, 0], ["Ge", "6c", 0, 0, 0.1991], ["Ge", "6c", 0, 0, 0.3809]], "relaxed_in": "r²SCAN", "before_relaxation": {"source": "a guess, made by putting other elements into a known structure and scaling its cell", "space_group": "R-3m", "cell": {"a": 4.125, "c": 25.425}, "sites": [["Pt", "6c", 0, 0, 0.096], ["Cu", "3a", 0, 0, 0], ["Ge", "6c", 0, 0, 0.2017], ["Ge", "6c", 0, 0, 0.3804]]}}, "notes_on_the_results": {"notes": ["No lower state came from starting with parallel spins."]}, "run_times": {"relaxation_and_ground_state": ["The learned potential PET-MAD, first guess at the structure, which DFT may not use (7 atoms): 13 s on 4 vCPUs (Intel Xeon).", "r²SCAN single point, 5 runs (7 atoms): from 7 s (338 k-points, light settings) to 17 s (800 k-points) on 4 vCPUs, summing to 59 s.", "r²SCAN relaxation (7 atoms, 392 k-points, 5 steps): 14 s on 4 vCPUs (AMD EPYC).", "r²SCAN relaxation (7 atoms, 800 k-points, 5 steps): 10 s on 16 vCPUs (AMD EPYC).", "r²SCAN single point with band energies (7 atoms, 432 k-points, bands at 213 k-points): 17 s on 4 vCPUs (AMD EPYC).", "r²SCAN single point with density of states (7 atoms, 196 k-points, 1,568-point k-mesh for the density of states): 16 s on 4 vCPUs (AMD EPYC).", "r²SCAN+SOC single point with density of states (7 atoms, 196 k-points, 1,568-point k-mesh for the density of states): 16 s on 16 vCPUs (AMD EPYC).", "Together these used 15 vCPU-minutes."]}}